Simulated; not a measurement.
{"formula": "Y3ONS2", "space_group": "C2/m", "property": "point defect", "of": {"defect": "N on S's site", "site": ["S", "4i", 0.2152, 0, 0.1519]}, "method": {"name": "r²SCAN supercell at one k-point, searched from several starting structures in PBEsol, relaxed in VASP, given its energies by single points in our DFT code, corrected for its size, and set against HSE06's band edges", "program": "VASP 6.6.1 for the supercells' structures, with our DFT code for their energies, our DFT code for the band edges and the permittivity, our DFT code for the search for higher spins, and pydefect 0.10.1 for the correction", "known_error": "This sort of defect wasn't checked systematically, but donors' levels deeper than 0.1 eV were 0.4 eV from measured ones on average, and anion vacancies' 0.6 eV; formation energies were 0.5 eV off for Schottky and Frenkel pairs, nearly all in halides, and a like calculation of neutral oxygen vacancies was 0.8 eV off. All those tests but the oxygen vacancies' had VASP's energies for the supercells, and not our DFT code's. For those energies the cells weren't relaxed again in our DFT code, which would usually change the energies only slightly. A capture's relaxation and emission peak are more sensitive to that."}, "notes": ["Charges from +1 to −1 were calculated, in a supercell of 56 atoms whose images lie 9.5 Å apart. There, at one mean-value k-point, away from Γ, VASP relaxed nine defect structures with PBEsol, and then, with r²SCAN, the best at each charge that the defect held. A relaxation stops, often at its first step in the second functional, once it is predicted to gain under 4 meV more in the first or 8 meV in the second, and that gain is counted. One that runs out of steps may have up to 50 meV left. The size correction (after Kumagai and Oba) uses a static permittivity of 12.4 to 14.9 by axis. Of two sites it is on the one that is lowest at a charge of −1, by 0.54 eV in PBEsol. Its other charges were started only there, and on another site its levels may differ.", "N₂ and O₂ are taken as no richer than at 1000 K and 1 bar, and all else is at 0 K.", "The remaining notes are on the crystal's structure and ground state.", "The gap in r²SCAN is typically 20 to 30% too narrow, by our tests."], "caution": "Some of these results are doubtful; see the notes after them.", "values": {"host_band_gap_eV": 3.24, "stable_charges": null, "transition_levels": [{"charges": "0/-1", "above_valence_band_eV": 0.9, "below_conduction_band_eV": 2.34}], "formation_energy_with_fermi_level_at_valence_band_top_eV": {"0": 2.76, "-1": 3.66}, "formation_energy_with_fermi_level_in_mid_gap_eV": 2.04, "growth_for_these_energies": {"favours_the_defect": "most", "chemical_potentials_from_elements_at_0_K_eV": {"N": -1.03, "S": -2.18}, "in_equilibrium_with": ["the phases into which the crystal would decompose, in its place", "N₂ gas at 1000 K and 1 bar", "solid Y₄N₂S₃ from the Materials Project", "solid YN from the Materials Project"]}, "opposite_growth": {"chemical_potentials_from_elements_at_0_K_eV": {"N": -2.09, "S": -2.71}, "in_equilibrium_with": ["the phases into which the crystal would decompose, in its place", "solid Y₄N₂S₃ from the Materials Project", "solid Y₅S₆ from Alexandria", "solid Y₃S₄ (structure by analogy)"], "adds_to_formation_energy_eV": 0.54}, "unpaired_electrons": {"0": 1, "-1": 0}, "capture_of_a_carrier": {"charge_before": 0, "captures": "electron", "zero_phonon_line_eV": 2.34, "relaxation_energy_eV": 0.68, "mean_phonon_energy_meV": 39, "huang_rhys_factor": null, "classical_barrier_to_nonradiative_capture_eV": null, "emission_peak_if_radiative_eV": 1.66, "emission_width_at_300_K_eV": 0.48}}, "structure": {"cell": {"a": 15.134, "b": 3.825, "c": 9.522, "beta": 99.54}, "sites": [["Y", "4i", 0.0524, 0, 0.2625], ["Y", "4i", 0.1967, 0, 0.672], ["Y", "4i", 0.3895, 0, 0.0555], ["O", "4i", 0.4599, 0, 0.8613], ["N", "4i", 0.0951, 0, 0.8055], ["S", "4i", 0.2152, 0, 0.1519], ["S", "4i", 0.3648, 0, 0.5302]], "relaxed_in": "r²SCAN", "starting_structure": "a calculated one, made by putting other elements into a structure from the Materials Project or the Crystallography Open Database and relaxing it with the learned potential PET-OMat"}, "ground_state": {"method": "r²SCAN", "program": "our DFT code", "energy_above_hull_meV_per_atom": 7, "magnetic_order": "none"}, "notes_on_the_results": {"notes": ["Aligned by the mean electrostatic potential, HSE06's valence-band top lies 0.49 eV below r²SCAN's, and its conduction-band bottom 0.16 eV above r²SCAN's, whose gap is 2.59 eV with the supercell's settings. Unless it is said below, a deep level stays put while those edges move, so its depth changes by that edge's shift.", "The formation energies and levels are from single points in our DFT code with r²SCAN, at the same k-point, on the structures that VASP relaxed: the perfect cell's and the defect's at charges of +1, 0 and −1. The elements' energies are our DFT code's too, as the chemical potentials are. The structures, the spins, the orbitals that decide which states count and the relaxation that follows a capture are VASP's. So are r²SCAN's own gap and band edges above.", "It isn't clear whether one of its orbitals shifts with a band edge from r²SCAN to HSE06, which leaves its donor level unsettled.", "At a charge of −1, it has 4 Y at 2.23 to 3.03 Å and 2 O at 3.27 Å, where S had 6 Y at 2.74 to 3.01 Å and 2 O at 3.25 Å (of which 2 Y are now 3.30 Å away), and lies 0.4 Å off the site. At a charge of 0, with one unpaired electron and 65% of the atoms' spin on one N, it has 3 Y at 2.36 to 2.45 Å and 2 O at 3.25 Å, where S had 6 Y at 2.74 to 3.01 Å and 2 O at 3.25 Å (of which 3 Y are now 3.21 to 3.32 Å away), and lies 0.5 Å off the site. At a charge of +1, with two unpaired electrons and 69% of the atoms' spin on two N, it has 3 Y at 2.37 Å and 2 O at 3.25 Å, where S had 6 Y at 2.74 to 3.01 Å and 2 O at 3.25 Å (of which 3 Y are now 3.25 to 3.41 Å away), and lies 0.6 Å off the site.", "These energies put the crystal 7 meV per atom above its competing phases of other formulas, which is within the functional's error, so it is taken as level with them, which narrows the chemical potentials' range or fixes them.", "Where a closed shell's last filled and first empty orbitals lay close in energy and were at least partly localised, our DFT code relaxed it in r²SCAN both without spin and as a triplet. For the charge of +1, where they lay 0.13 eV apart, the triplet was then relaxed in VASP too, and there it lies 1.28 eV lower than the closed shell once the spread carriers have moved with the band edges (0.31 eV lower before), and so takes its place. No state with opposed spins and no net moment was sought.", "At a charge of 0 the defect can capture an electron from the conduction-band bottom, which frees 2.34 eV. The atoms then move, by 2.5 amu^½ Å in mass-weighted distance, and give 0.68 eV to phonons, so the emission peaks at 1.66 eV. Of that relaxation, 0.22 eV is the correction for the cell's size, mostly for the ions' polarisation beyond it. The motion and its forces are only those within the cell. By the forces that set off that motion, the phonons' mean energy is 39 meV. That makes the band 0.38 eV wide at half its height in the cold, and 0.48 eV at 300 K. The classical barrier to capture and the Huang–Rhys factor are too sensitive to the small forces that were left on the initial structure to be given. Any error in HSE06's gap passes into these energies. Stiff modes rule the phonons' mean energy, so a Huang–Rhys factor made from it would be a lower bound. In our tests in GaN, this method's emission peaks were 0.15 to 0.9 eV too low.", "This method gives each carrier all of its band edge's move from r²SCAN to HSE06, or none of it, though a carrier may really take a part. Carriers that several atoms near the defect share are given none, which may leave the calculated state too low at a charge of +1 and 0. So the energy at a charge of +1 turns on that, and isn't settled. That leaves the list of stable charges and the level (+1/0) unsettled.", "The energy at a charge of +1 turns on whether one of its orbitals shifts with a band edge from r²SCAN to HSE06, so neither that nor its levels are settled. Whether a charge more positive than 0 is stable isn't known, since that turns on an energy that this method can't give.", "Each charge's spin was chosen at a k-point that splits degenerate levels, and in PBEsol unless another came close there or a triplet was run as above, so a higher one may be the true one. Only the nearest neighbours are listed, so longer bonds may be left out. HSE06 often makes so wide a gap too narrow, by a few tenths of an eV or, in the widest, by over 2 eV, so levels may lie further from one edge or both than is given, and one just inside the true gap may be missed. The edges' error also passes into the formation energies of charged states, and of those with a shallow or localised carrier.", "With two or more holes, this defect may have a lower structure than the search found, since the atoms around it can then bond or move in more ways than were tried. So the values that this is likeliest to change aren't given, and the others are for the structures that were found."]}, "run_times": {"this_property": ["Our DFT code, r²SCAN single point (14 atoms, 36 k-points): 8 s on 4 vCPUs (AMD EPYC).", "Our DFT code, HSE06 single point with band energies (14 atoms, 36 k-points, bands at 3 k-points): 80 s on 16 vCPUs (AMD EPYC).", "Our DFT code, r²SCAN single point with band energies (14 atoms, 81 k-points, bands at 4 k-points): 13 s on 4 vCPUs (AMD EPYC).", "Our DFT code, r²SCAN DFPT Γ-point phonons, permittivity and Born charges with their ground state (14 atoms, 60 k-points, further k-points of its own for the field's response): 60 s on 16 vCPUs (AMD EPYC).", "pydefect, finite-size charge corrections, 13 runs: 2 to 3 s each on 4 vCPUs, summing to 36 s.", "Our DFT code, r²SCAN relaxation of a supercell's atoms, to compare its spins, 2 runs (56 atoms, 1 k-point): 3.0 min (3 steps) and 16 min (spin-polarised, 7 steps) on 4 vCPUs (Intel Xeon).", "Our DFT code, r²SCAN single point, 4 runs (56 atoms, 1 k-point): from 28 s (spin-polarised) to 2.0 min (spin-polarised, charged cell) on 4 vCPUs (Intel Xeon), summing to 4.3 min.", "Its runs, timed or not, include those on the perfect crystal, and any on an element, but not those behind its hull of competing phases."]}}